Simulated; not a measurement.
{"formula": "TaPd3", "space_group": "I4/mmm", "property": "relaxed structure and ground state", "method": {"name": "r²SCAN+D4", "program": "dft", "in_general": "The crystal is relaxed with density functional theory in a plane-wave PAW code, using r²SCAN+D4, with spin. That is r²SCAN, a meta-GGA functional, with the D4 correction for dispersion forces. DFT starts from a learned potential's guess (PET-MAD or PET-OMat) where that lies near the starting structure, and from the starting structure too where the guess goes far. A few collinear magnetic orders are tried wherever a moment survives, and the relaxation keeps the starting symmetry unless such an order lowers it. All this is at 0 K, for perfectly ordered crystals, without zero-point energy, spin–orbit coupling or a Hubbard U. D4 adds an attraction between pairs of atoms, whose strength goes by their elements, their numbers of neighbours and their estimated charges, and a term for triples. For many elements the pairs' strength can change abruptly with the number of neighbours, which put steps of up to 40 meV per atom in the energies of their measured crystals as we scaled the cells. Such steps turned up with Be, Na, Mg, K, Ca, Cr, Mn, Fe, Co, Ni, Rb, Sr, Tc, Ru, Pd, In, Sn, Cs, Ba, Eu, Re, Os, Tl and Pb, though seldom with some of them. Smaller ones, of up to about 7 meV per atom, also turned up with some of the other elements, most often Mo and W."}, "notes": ["The dispersion term of r²SCAN+D4 can change abruptly with an atom's number of neighbours. As we scaled measured crystals' cells, this put steps of up to 23 meV per atom in the energies of some with Pd. We didn't check this crystal or its elements' references for such a step. One could make its cell and energy wrong."], "values": {"volume_Å3_per_atom": 15.08, "density_g_per_cm3": 13.77, "formation_energy_eV_per_atom": -0.487, "band_gap_eV": 0.0, "magnetic_order": "none"}, "structure": {"cell": {"a": 3.886, "c": 7.989}, "sites": [["Ta", "2a", 0, 0, 0], ["Pd", "2b", 0, 0, 0.5], ["Pd", "4d", 0, 0.5, 0.25]], "relaxed_in": "r²SCAN+D4", "starting_structure": "a measured one from the Crystallography Open Database", "before_relaxation": {"space_group": "I4/mmm", "cell": {"a": 3.88, "c": 7.978}, "sites": [["Ta", "2a", 0, 0, 0], ["Pd", "2b", 0, 0, 0.5], ["Pd", "4d", 0, 0.5, 0.25]]}}, "measured": ["Measured at an unlisted temperature: a = 3.880 Å and c = 7.978 Å (Transactions of the Metallurgical Society of AIME 227, 1028, 1963; COD 1523443). The relaxed volume is 0.5% larger."], "notes_on_the_results": {"notes": ["Relaxed TaPd₃: space group I4/mmm, 4 atoms in the primitive cell, 15.08 Å³ per atom, 13.77 g/cm³", "Neighbours: Ta has 12 Pd (4 at 2.75 and 8 at 2.79 Å) [cuboctahedron]. Pd1 has 4 Ta at 2.75 Å and 8 Pd at 2.79 Å [cuboctahedron]. Pd2 has 8 Pd (4 at 2.75 and 4 at 2.79 Å) and 4 Ta at 2.79 Å [cuboctahedron]. The shortest Ta–Ta distance is 3.89 Å.", "Formation energy: −0.487 eV per atom, from bcc Ta (space group Im-3m) and fcc Pd (space group Fm-3m, ferromagnetic in r²SCAN+D4, unlike the real metal; the moments lower it by about 10 meV per atom).", "Magnetism: no moments. No lower state came from starting with parallel or opposed spins.", "Band gap (r²SCAN+D4): none, so it is a metal. The density of states at the Fermi level, averaged over about 0.1 eV, is 0.33 per eV per atom."]}, "run_times": {"this_calculation": ["r²SCAN+D4 single point, 8 runs: from 4 s (4 atoms, 128 k-points, spin-polarised) to 12 s (8 atoms, 300 k-points, spin-polarised, light settings) on 4 vCPUs (AMD EPYC), summing to 53 s.", "r²SCAN+D4 relaxation (4 atoms, 600 k-points, 5 steps): 6 s on 4 vCPUs (AMD EPYC).", "r²SCAN+D4 relaxation (4 atoms, 3,456 k-points, 4 steps): 7 s on 16 vCPUs (AMD EPYC).", "r²SCAN+D4 single point with band energies (4 atoms, 800 k-points, bands at 301 k-points): 9 s on 4 vCPUs (AMD EPYC).", "Together these used 6.4 vCPU-minutes."]}}